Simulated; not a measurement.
{"formula": "AgGaCl5", "space_group": "C2/c", "property": "refractive index and optical absorption", "method": {"name": "r²SCAN+rVV10 by independent particles, moved to HSE06's gap, without excitons, local fields, phonons or spin–orbit coupling", "program": "dft", "known_error": "We have no test on magnets, and in our tests on 54 other crystals with direct gaps over 1.2 eV, it missed the refractive index measured below the gap by 3% on average."}, "notes": ["The onsets share the error of HSE06's gap. We have no test on such magnets, and in our tests on 44 magnetic insulators of 3d metals HSE06 missed the measured gap by 0.7 eV on average.", "The remaining notes are on the crystal's structure and ground state.", "r²SCAN+rVV10 can choose the wrong magnetic order, or give one to a crystal that really has none."], "caution": "Some of these results are doubtful; see the notes after them.", "structure": {"cell": {"a": 9.111, "b": 10.122, "c": 8.675, "beta": 111.23}, "sites": [["Ag", "4a", 0, 0, 0], ["Ga", "4e", 0, 0.3286, 0.25], ["Cl", "4e", 0, 0.8942, 0.25], ["Cl", "8f", 0.1415, 0.2025, 0.1466], ["Cl", "8f", 0.1669, 0.4391, 0.4493]], "relaxed_in": "r²SCAN+rVV10", "starting_structure": "a calculated one from the Alexandria database"}, "values": {"refractive_index_at_long_wavelengths": 2.22, "electronic_permittivity": 4.93, "refractive_index_at_589_nm": 2.0, "refractive_index_at_589_nm_by_polarisation": {"at 24° from c": 1.56, "at 45° from a": 2.12, "along b": 2.26}, "birefringence_at_long_wavelengths": 0.832, "birefringence_at_589_nm": 0.701, "abbe_number": null, "onset_of_direct_absorption_at_1_per_μm_eV": 1.5, "onset_above_band_gap_eV": 0.0, "onset_of_direct_absorption_at_10_per_μm_eV": 1.5, "direct_absorption_at_589_nm_per_μm": 2.2, "efficiency_of_an_ideal_solar_cell_0.5_μm_thick_by_direct_absorption_percent": 29.4}, "ground_state": {"method": "r²SCAN+rVV10", "program": "dft", "energy_above_hull_meV_per_atom": 13, "magnetic_order": "antiferromagnetic"}, "notes_on_the_results": {"notes": ["Every transition is moved up by 0.99 eV, which makes the least direct gap 1.50 eV, as in HSE06. That is also its band gap.", "The transition across r²SCAN+rVV10's least direct gap is weak: its Kane energy 2|p|²/m is 0.24 eV, as a mean over polarisations. Several states lie at each end, and the Kane energy is summed over those at one end. No transition at that point up to 3.0 eV higher has a mean Kane energy of 1 eV. But absorption is strong just above that gap, so the transition across the least direct gap doesn't describe the edge.", "Up to 8 eV, the mean ε₂, smoothed by 0.1 eV, has 5 peaks, of which the lowest in energy and the most prominent are 8.9 at 1.6 eV, 4.4 at 2.9 eV, 1.7 at 3.7 eV and 1.5 at 6.5 eV.", "Light of 589 nm lies above the direct gap, so the index there is the real part of a complex one, which we haven't tested and which can change fast with the wavelength. The mean index rises by 0.7143 from 656 to 486 nm, for an Abbe number of 1.4, which doesn't count, since the crystal absorbs at or near those wavelengths.", "Sunlight (AM1.5G) offers 29.0 mA/cm² above the band gap of 1.50 eV, of which a film 500 nm thick on a mirror, with no reflection at its front, absorbs 26.6. With only the radiative loss of a perfect absorber with that gap, a film's efficiency would be 29.4%. That is as uncertain as the absorption near the edge.", "The shift exceeds the gap that it corrects, so the strength of the absorption near the edge is uncertain. Where that absorption is strong, the index is uncertain too, even at long wavelengths. In a magnet one shift for all transitions is crude, and those within an ion's own shell, which colour many such crystals, are missing.", "The remaining notes are on the crystal's structure and ground state.", "In r²SCAN+rVV10, a gap as narrow as this crystal's is often half the real one, or less."]}, "run_times": {"this_property": ["HSE06 single point with band energies (28 atoms, 8 k-points, bands at 7 k-points, spin-polarised): 80 s on 32 vCPUs (Intel Xeon).", "r²SCAN+rVV10 single point with independent-particle optics (28 atoms, 60 k-points, 268 bands, k·p interpolation between the k-points, spin-polarised): 3.1 min on 16 vCPUs (Intel Xeon).", "r²SCAN+rVV10 single point with independent-particle optics (28 atoms, 60 k-points, 1 k-point for the optics, 43 empty bands, spin-polarised): 2.0 min on 16 vCPUs (Intel Xeon).", "Together these used 2.1 vCPU-hours."]}}